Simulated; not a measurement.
{"formula": "RhPdAgSn", "space_group": "F-43m", "property": "plasma frequency and Fermi velocity", "method": {"name": "r²SCAN", "program": "The DFT code and BoltzTraP2 26.3.1", "known_error": "In our tests on 28 metals, its plasma frequencies missed the measured ones by 13% in the median and were mostly too high, most of all in the magnets Fe and FeSn, at 1.7 and 2.6 times the measured."}, "notes": ["BoltzTraP2 interpolated the bands from 120 irreducible k-points. The sums over the Fermi surface are at 300 K, without spin–orbit coupling. The plasma frequency is Drude's, unscreened. All electrons are taken to have one mean free path λ, which isn't calculated. Correlations that make electrons heavier are left out."], "values": {"plasma_frequency_eV": 6.0, "rms_fermi_velocity_1e5_m_per_s": 6.23, "resistivity_times_mean_free_path_1e-16_ohm_m2": 9.76}, "structure": {"cell": {"a": 6.385}, "sites": [["Rh", "4a", 0, 0, 0], ["Pd", "4b", 0.5, 0.5, 0.5], ["Ag", "4c", 0.25, 0.25, 0.25], ["Sn", "4d", 0.75, 0.75, 0.75]], "relaxed_in": "r²SCAN", "starting_structure": "a calculated one from the Alexandria database"}, "ground_state": {"method": "r²SCAN", "program": "dft", "energy_above_hull_meV_per_atom": 45, "magnetic_order": "none"}, "notes_on_the_results": {"notes": ["On their own k-mesh, these sums have 0.58 states per eV and atom at the Fermi level."]}, "run_times": {"this_property": ["r²SCAN single point with band energies, 3 runs (4 atoms, 9×9×9 k-mesh): from 7 s (bands at 47 k-points) to 20 s (bands at 320 k-points) on 4 vCPUs (AMD EPYC), summing to 36 s.", "BoltzTraP2, band interpolation and Boltzmann transport, 2 runs (4 atoms, 3 bands): 10 s (120 irreducible k-points) and 11 s (47 irreducible k-points) on 4 vCPUs (AMD EPYC).", "Together these used 3.8 vCPU-minutes."]}}